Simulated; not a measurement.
{"formula": "C5H2F2N2O3", "space_group": "P2_1/c", "property": "effective masses", "method": {"name": "r²SCAN+rVV10 without spin–orbit coupling or phonons, as the bare bands' conductivity masses, averaged over each edge's carriers at 300 K", "program": "The DFT code and BoltzTraP2 26.3.1"}, "notes": ["A carrier's mass is the harmonic mean over directions.", "The distance to the next band is the least at one k-point, among the states within 0.1 eV of the edge.", "A density-of-states mass gives the effective density of states at 300 K, and can lie under the conductivity mass where a band isn't parabolic.", "Coordinates of k are in the reciprocal axes of the conventional cell.", "The remaining notes are on the crystal's structure and ground state.", "In a crystal of molecules, the gap in r²SCAN+rVV10 was typically 35 to 45% narrower than by G₀W₀ in our tests."], "values": {"electron_mass_mₑ": 3.6, "electron_masses_by_direction_mₑ": {"at 6° from a": 2.2, "along b": 3.1, "at 6° from the normal to the ab plane": 14}, "electron_density_of_states_mass_mₑ": 4.1, "effective_density_of_conduction_states_at_300_K_per_cm3": 2e+20, "conduction_bottom_at": "zone-boundary point k = (0.5, 0, 0)", "distance_to_the_next_conduction_band_eV": 0.0, "hole_mass_mₑ": 4.7, "hole_masses_by_direction_mₑ": {"normal to the bc plane": 4.0, "along b": 4.0, "along c": 7.5}, "hole_density_of_states_mass_mₑ": 4.0, "effective_density_of_valence_states_at_300_K_per_cm3": 2e+20, "valence_top_at": "Γ", "distance_to_the_next_valence_band_eV": 0.0}, "structure": {"cell": {"a": 5.36, "b": 10.534, "c": 10.642, "beta": 102.13}, "sites": [["C", "4e", 0.0215, 0.2074, 0.4725], ["C", "4e", 0.069, 0.5549, 0.2402], ["C", "4e", 0.1816, 0.1077, 0.4635], ["C", "4e", 0.1923, 0.7337, 0.1239], ["C", "4e", 0.2324, 0.6534, 0.2306], ["H", "4e", 0.0929, 0.494, 0.3233], ["H", "4e", 0.3497, 0.0853, 0.5366], ["O", "4e", 0.2639, 0.565, 0.5606], ["O", "4e", 0.2831, 0.561, 0.8493], ["O", "4e", 0.4127, 0.176, 0.8393], ["N", "4e", 0.1352, 0.0326, 0.3569], ["N", "4e", 0.3596, 0.6611, 0.6141], ["F", "4e", 0.0731, 0.2235, 0.0781], ["F", "4e", 0.4246, 0.6727, 0.3286]], "relaxed_in": "r²SCAN+rVV10", "starting_structure": "a measured one from the Crystallography Open Database"}, "ground_state": {"method": "r²SCAN+rVV10", "program": "dft", "energy_above_hull_meV_per_atom": 633, "magnetic_order": "none"}, "notes_on_the_results": {"notes": ["The remaining notes are on the crystal's structure and ground state.", "Its volume ends 9% smaller than in the measured structure from which it began. The calculation leaves out thermal and zero-point expansion."], "on_the_method": {"known_error": "We have no test on crystals of molecules or on bands as narrow as its electrons' and holes', whose masses depend strongly on the functional, and whose real carriers often hop as small polarons."}}, "run_times": {"this_property": ["r²SCAN+rVV10 single point with band energies, 6 runs (56 atoms, 20 k-points): from 18 s (bands at 186 k-points) to 1.9 min (bands at 320 k-points) on 16 vCPUs, summing to 4.7 min.", "BoltzTraP2, band interpolation and Boltzmann transport (56 atoms, 8 bands, 416 irreducible k-points): 3 s on 4 vCPUs (AMD EPYC).", "Together these used 75 vCPU-minutes."]}}